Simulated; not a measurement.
{"formula": "InN", "crystal": "InN", "space_group": "P6_3mc", "property": "how much a point defect lowers the lattice thermal conductivity", "of": {"defect": "As on N's site", "site": "2b (0.3333, 0.6667, 0.3772)", "charge": 0, "unpaired_electrons": 0, "guest's_distance_from_that_site_in_r²SCAN_Å": 0.04, "masses_amu": {"As": 74.9, "N": 14.0}, "1e20_per_cm3_as_percent_of_the_atoms": 0.16}, "series": ["Defects on N's site in InN, at a charge of 0, as scatterers of heat", "As on N's site in InN, at each charge, as a scatterer of heat", "As on N's site in different crystals, at a charge of 0, as a scatterer of heat"], "method": {"programs": "VASP 6.6.1 for the forces, phono3py 4.13 for three-phonon scattering and the Boltzmann equation, FourPhonon 1.3 for four-phonon scattering, and our own scripts for the sum over the three lowest branches, isotope scattering (by Tamura's formula), relaxations, force constants and T-matrix", "steps": ["The defect's spin and starting structure were taken from a separate search of ours in VASP, among several structures.", "It was relaxed in r²SCAN in supercells of 72 and 192 sites, and from r²SCAN's structure in HSE06 and in PBEsol in 72, each at that method's own lattice constants. Since one k-point can distort a defect in the small supercell, r²SCAN relaxed it there with 3 symmetric ones, and the force that one alone then leaves was taken out of the other two methods' relaxations. Its distances and stretching constants are given for the large supercell in r²SCAN, and for the small one in the other two.", "In each of those, force constants were calculated for the guest and its first neighbours, and for any far-moved or spin-bearing atoms and their neighbours, by moves of ±0.02 Å, with symmetry used for equivalent atoms. In r²SCAN's small supercell that was done for the nearest 18 atoms, out to about the second neighbours, and every method takes the outer ones' part from there. HSE06 and PBEsol take the change from the small supercell to the large one from r²SCAN. Further out, to about 10 Å, the change in the force constants comes from the defect's strain and the pure crystal's third-order constants.", "Each phonon's rate of scattering is the T-matrix's, which holds to all orders for one defect in an endless crystal (after Mingo and others, 2010). It's averaged over the defect's orientations, multiplied by the concentration, and added to the phonon's other rates. A rate that is given for a frequency is a weighted mean over the phonons within about 12% of it, each scaled to it as the fourth power (or within about 20% and as the square, for the pure crystal's). So near a sharp resonance it can be far from the rate at that very frequency. Mass and bonds interfere, so their separate parts don't add up to the whole. A resonance here is a frequency at which one scattering channel's phase shift rises through an odd multiple of π/2, where that channel scatters as strongly as it can. It may be sharp or very broad, and is counted only if the shift goes on by at least 0.1π before it falls back. The shifts are found with the crystal's spectrum smoothed over about 0.2% of its highest frequency, so a resonance that needs a sharper feature of that spectrum, such as a flat band's edge, isn't counted. In 200 tests on coarser grids of frequencies and wavevectors, 96% gave the same result within 3%. In the others the lowest resonance moved by up to 60%, or was found on only one grid.", "The pure crystal was relaxed in each method, at 0 K and with no thermal expansion. HSE06's was relaxed in r²SCAN with the hybrid's change in the forces and stress added, as found in a supercell of 72 atoms.", "Its harmonic force constants come from moving each atom by ±0.02 Å, in r²SCAN in a supercell of 192 atoms. HSE06's and PBEsol's are those, plus the method's own difference from r²SCAN in 72 atoms. Each supercell has one k-point, away from Γ, and a cutoff of 420 eV. The dipoles' long-range part has VASP's Born charges in PBEsol, and the electronic permittivity in HSE06 from our DFT code. It's multiplied by 1.08 in HSE06 and 0.89 in PBEsol, as fitted to their distant force constants.", "Its third- and fourth-order constants were fitted to the forces in small, randomly shaken supercells, in r²SCAN and in PBEsol. HSE06 has no fit of its own. It takes r²SCAN's, with the third order multiplied by 1.02, the ratio of the two methods' cubic forces in one shaken supercell.", "The conductivity is the lattice's alone, with three-phonon, four-phonon and natural isotope scattering, and is a mean over directions unless one is named. Relaxation times were summed over a mesh of 10,625 wavevectors, except in the three lowest branches, which our own script summed over 6,000 distinct ones that crowd towards Γ. There the three- and four-phonon rates are interpolated, with the three-phonon ones near Γ calculated on meshes two and four times as fine. For longer waves than were calculated, both are taken to fall as the square of the frequency. What the full solution of the Boltzmann equation adds to the relaxation times' result was taken from a mesh of 2,025 wavevectors, and the tunnelling between branches was added."], "known_error": "This method missed our pass mark against measurements at 300 K. For 11 impurities that give few free carriers, r²SCAN's added thermal resistivity is typically off by a factor of 1.6, either way, where the mark was 1.5. The worst three are off by 2.5 to 3, and the conductivity itself typically by 22%. Of 21 pairs of their samples that differ clearly, 15 are in the right order. A twelfth impurity gave no result. The change in the force constants is cut off beyond the nearest atoms, in every method alike. Against r²SCAN's own forces for a frozen sound wave, on ten dopants, that put the bonds' part of the scattering off by about 10% in the middle of the acoustic band, and by a typical factor of 1.5 (2.7 at worst) at the lowest frequencies tested, either way. Against published calculations of 12 defects, r²SCAN's added resistivity is within 40% for nine. For three shallow dopants it's about two to four times smaller than theirs, which we haven't explained."}, "results": {"r²SCAN": {"mean_conductivity_at_300_K_W_per_m_K": {"pure": 114, "1e17 per cm³": 114, "1e18 per cm³": 111, "1e19 per cm³": 95.2, "1e20 per cm³": 53.8, "1e21 per cm³": 19.2}, "defects_per_cm3_that_lower_it_by": {"a tenth": 5.1e+18, "half": 8.5e+19}, "with_1e20_defects_per_cm3": {"fall_at_300_K_percent": 53, "added_thermal_resistivity_at_300_K_m_K_per_kW": 9.8, "conductivity_at_300_K_with_part_of_the_scattering_W_per_m_K": {"the change of mass alone": 91.6, "the change of the bonds alone": 60.8}, "other_conductivities_W_per_m_K": {"across c, at 300 K": {"pure": 111, "with_defects": 52.3}, "along c, at 300 K": {"pure": 120, "with_defects": 56.7}, "at 200 K": {"pure": 196, "with_defects": 73.1}, "at 400 K": {"pure": 78.2, "with_defects": 42.6}, "at 600 K": {"pure": 46.4, "with_defects": 29.9}, "with boundaries that limit free paths to 20 nm, at 300 K": {"pure": 12.7, "with_defects": 9.66}, "with boundaries that limit free paths to 100 nm, at 300 K": {"pure": 35.3, "with_defects": 20.7}, "with boundaries that limit free paths to 1000 nm, at 300 K": {"pure": 80.0, "with_defects": 37.4}}, "below_which_half_of_the_heat_is_carried_by_relaxation_times_at_300_K": {"frequency_THz": {"pure": 2.7}, "free_path_nm": {"pure": 260}}, "mean_scattering_rates_of_phonons_at_300_K_per_ns": {"0.5 THz": {"by_the_defects": 0.022, "by_their_mass_alone": 0.0057, "by_their_bonds_alone": 0.013, "in_the_pure_crystal": 1.4}, "1 THz": {"by_the_defects": 0.65, "by_their_mass_alone": 0.096, "by_their_bonds_alone": 0.33, "in_the_pure_crystal": 3.0}, "1.5 THz": {"by_the_defects": 11, "by_their_mass_alone": 0.54, "by_their_bonds_alone": 3.7, "in_the_pure_crystal": 5.3}, "2 THz": {"by_the_defects": 140, "by_their_mass_alone": 2.2, "by_their_bonds_alone": 50, "in_the_pure_crystal": 11}, "3 THz": {"by_the_defects": 55, "by_their_mass_alone": 8.6, "by_their_bonds_alone": 53, "in_the_pure_crystal": 38}, "4 THz": {"by_the_defects": 47, "by_their_mass_alone": 5.1, "by_their_bonds_alone": 42, "in_the_pure_crystal": 25}}}, "lowest_resonance": {"frequency_THz": 2.0}, "the_guest's_neighbours": [{"to": "3 In", "distance_Å": 2.49, "stretching_constant_eV_per_Å2": 9.1}, {"to": "1 In", "distance_Å": 2.51, "stretching_constant_eV_per_Å2": 8.3}], "N's_neighbours_in_the_pure_crystal": [{"to": "3 In", "distance_Å": 2.16, "stretching_constant_eV_per_Å2": 7.0}, {"to": "1 In", "distance_Å": 2.17, "stretching_constant_eV_per_Å2": 6.5}], "principal_stiffnesses_against_moving_that_atom_alone_eV_per_Å2": {"As": [14.4, 14.5, 14.5], "N in the pure crystal": [13.3, 14.0, 14.0]}}, "HSE06": {"mean_conductivity_at_300_K_W_per_m_K": {"pure": 128, "1e17 per cm³": 127, "1e18 per cm³": 125, "1e19 per cm³": 106, "1e20 per cm³": 59.6, "1e21 per cm³": 21.4}, "defects_per_cm3_that_lower_it_by": {"a tenth": 5e+18, "half": 8.2e+19}, "with_1e20_defects_per_cm3": {"fall_at_300_K_percent": 53, "added_thermal_resistivity_at_300_K_m_K_per_kW": 9.0, "conductivity_at_300_K_with_part_of_the_scattering_W_per_m_K": {"the change of mass alone": 103, "the change of the bonds alone": 67.5}, "other_conductivities_W_per_m_K": {"across c, at 300 K": {"pure": 126, "with_defects": 58.4}, "along c, at 300 K": {"pure": 132, "with_defects": 62.1}, "at 200 K": {"pure": 221, "with_defects": 81.4}, "at 400 K": {"pure": 87.6, "with_defects": 47.2}, "at 600 K": {"pure": 52.0, "with_defects": 33.1}, "with boundaries that limit free paths to 20 nm, at 300 K": {"pure": 13.3, "with_defects": 10.1}, "with boundaries that limit free paths to 100 nm, at 300 K": {"pure": 37.6, "with_defects": 21.8}, "with boundaries that limit free paths to 1000 nm, at 300 K": {"pure": 87.7, "with_defects": 40.1}}, "below_which_half_of_the_heat_is_carried_by_relaxation_times_at_300_K": {"frequency_THz": {"pure": 2.8}, "free_path_nm": {"pure": 280}}, "mean_scattering_rates_of_phonons_at_300_K_per_ns": {"0.5 THz": {"by_the_defects": 0.019, "by_their_mass_alone": 0.0051, "by_their_bonds_alone": 0.012, "in_the_pure_crystal": 1.1}, "1 THz": {"by_the_defects": 0.53, "by_their_mass_alone": 0.084, "by_their_bonds_alone": 0.28, "in_the_pure_crystal": 2.6}, "1.5 THz": {"by_the_defects": 7.9, "by_their_mass_alone": 0.47, "by_their_bonds_alone": 2.9, "in_the_pure_crystal": 4.8}, "2 THz": {"by_the_defects": 130, "by_their_mass_alone": 1.8, "by_their_bonds_alone": 33, "in_the_pure_crystal": 9.6}, "3 THz": {"by_the_defects": 55, "by_their_mass_alone": 9.6, "by_their_bonds_alone": 54, "in_the_pure_crystal": 38}, "4 THz": {"by_the_defects": 49, "by_their_mass_alone": 5.4, "by_their_bonds_alone": 45, "in_the_pure_crystal": 25}}}, "lowest_resonance": {"frequency_THz": 2.1}, "the_guest's_neighbours": [{"to": "3 In", "distance_Å": 2.46, "stretching_constant_eV_per_Å2": 10.0}, {"to": "1 In", "distance_Å": 2.49, "stretching_constant_eV_per_Å2": 8.8}], "N's_neighbours_in_the_pure_crystal": [{"to": "4 In", "distance_Å": 2.16, "stretching_constant_eV_per_Å2": 6.9}], "principal_stiffnesses_against_moving_that_atom_alone_eV_per_Å2": {"As": [15.0, 15.0, 15.0], "N in the pure crystal": [13.9, 14.6, 14.6]}}, "PBEsol": {"mean_conductivity_at_300_K_W_per_m_K": {"pure": 109, "1e17 per cm³": 108, "1e18 per cm³": 106, "1e19 per cm³": 89.9, "1e20 per cm³": 50.3, "1e21 per cm³": 17.7}, "defects_per_cm3_that_lower_it_by": {"a tenth": 4.7e+18, "half": 8.1e+19}, "with_1e20_defects_per_cm3": {"fall_at_300_K_percent": 54, "added_thermal_resistivity_at_300_K_m_K_per_kW": 11, "conductivity_at_300_K_with_part_of_the_scattering_W_per_m_K": {"the change of mass alone": 87.5, "the change of the bonds alone": 56.1}, "other_conductivities_W_per_m_K": {"across c, at 300 K": {"pure": 106, "with_defects": 48.8}, "along c, at 300 K": {"pure": 115, "with_defects": 53.3}, "at 200 K": {"pure": 188, "with_defects": 68.2}, "at 400 K": {"pure": 74.4, "with_defects": 39.9}, "at 600 K": {"pure": 43.9, "with_defects": 27.9}, "with boundaries that limit free paths to 20 nm, at 300 K": {"pure": 12.3, "with_defects": 9.28}, "with boundaries that limit free paths to 100 nm, at 300 K": {"pure": 33.9, "with_defects": 19.8}, "with boundaries that limit free paths to 1000 nm, at 300 K": {"pure": 76.4, "with_defects": 35.3}}, "below_which_half_of_the_heat_is_carried_by_relaxation_times_at_300_K": {"frequency_THz": {"pure": 2.6}, "free_path_nm": {"pure": 280}}, "mean_scattering_rates_of_phonons_at_300_K_per_ns": {"0.5 THz": {"by_the_defects": 0.03, "by_their_mass_alone": 0.0061, "by_their_bonds_alone": 0.021, "in_the_pure_crystal": 1.4}, "1 THz": {"by_the_defects": 0.95, "by_their_mass_alone": 0.1, "by_their_bonds_alone": 0.5, "in_the_pure_crystal": 3.1}, "1.5 THz": {"by_the_defects": 22, "by_their_mass_alone": 0.6, "by_their_bonds_alone": 6.4, "in_the_pure_crystal": 5.5}, "2 THz": {"by_the_defects": 130, "by_their_mass_alone": 2.6, "by_their_bonds_alone": 92, "in_the_pure_crystal": 11}, "3 THz": {"by_the_defects": 55, "by_their_mass_alone": 7.9, "by_their_bonds_alone": 53, "in_the_pure_crystal": 37}, "4 THz": {"by_the_defects": 46, "by_their_mass_alone": 4.7, "by_their_bonds_alone": 42, "in_the_pure_crystal": 23}}}, "lowest_resonance": {"frequency_THz": 1.9}, "the_guest's_neighbours": [{"to": "3 In", "distance_Å": 2.47, "stretching_constant_eV_per_Å2": 9.5}, {"to": "1 In", "distance_Å": 2.49, "stretching_constant_eV_per_Å2": 8.4}], "N's_neighbours_in_the_pure_crystal": [{"to": "4 In", "distance_Å": 2.16, "stretching_constant_eV_per_Å2": 6.8}], "principal_stiffnesses_against_moving_that_atom_alone_eV_per_Å2": {"As": [13.8, 13.8, 13.9], "N in the pure crystal": [12.9, 13.5, 13.5]}}}, "agreement": "At 300 K, 1e20 of these defects per cm³ lower the mean conductivity by 53% in r²SCAN, 53% in HSE06 and 54% in PBEsol. So the methods agree closely on the added resistivity, whose largest value is 1.19 times the smallest. Beside that of the N that it replaces, the guest's mean stiffness is 5% higher in r²SCAN, 4% higher in HSE06 and 4% higher in PBEsol. In every method the change of the bonds alone scatters more than that of mass. The lowest resonance is at 2.0 THz in r²SCAN, 2.1 THz in HSE06 and 1.9 THz in PBEsol.", "structure": {"host": {"cell_in_Å": {"r²SCAN": {"a": 3.552, "c": 5.729}, "HSE06": {"a": 3.541, "c": 5.712}, "PBEsol": {"a": 3.538, "c": 5.716}}, "sites_in_r²SCAN": [["In", "2b", 0.3333, 0.6667, -0.0022], ["N", "2b", 0.3333, 0.6667, 0.3772]], "starting_structure": "a measured one from the Crystallography Open Database"}, "the_guest's_place_in_r²SCAN_as_fractions_of_the_cell": [0.332, 0.666, 0.37], "nearby_atoms_in_r²SCAN_in_Å_from_the_guest_with_x_along_a_and_y_in_the_plane_of_a_and_b": [["As", 0.0, 0.0, 0.0], ["In", 2.03, -1.17, 0.85], ["In", 0.0, 2.34, 0.85], ["In", -2.03, -1.17, 0.85], ["In", 0.0, 0.01, -2.51], ["In", 0.0, 0.0, 3.54], ["N", -1.82, -1.05, -2.94], ["N", 1.83, -1.05, -2.94], ["N", 0.0, 2.12, -2.94], ["N", -1.82, 3.15, 0.03], ["N", 1.82, -3.15, 0.03], ["N", 3.64, 0.0, 0.03], ["N", 1.82, 3.15, 0.03], ["N", -3.64, 0.0, 0.03], ["N", -1.82, -3.15, 0.03], ["N", 1.83, -1.05, 2.99], ["N", 0.0, 2.11, 2.99], ["N", -1.82, -1.05, 2.99]]}, "notes": {"on all the methods": ["These values are for this defect alone, spread at random, with no clusters or precipitates. The higher concentrations may be far more than the crystal can dissolve.", "Spin–orbit coupling is left out.", "In r²SCAN, the added resistivity at 1e20 per cm³ changes by 2% without the finest mesh of wavevectors, by relaxation times, and by 4.7% if the second neighbours' own force constants come from the strain alone.", "The pure crystal's band gap closes, or nearly so, at Γ in PBEsol. The supercells' k-points avoid Γ, and have a gap.", "The pure crystal's own force constants and scattering rates were calculated once beforehand, in 780 core-hours, which the runs below leave out."]}, "run_times": ["r²SCAN relaxation in VASP, 2 runs (72 to 192 atoms): 1,147 to 3,116 s each on 32 vCPUs (AMD EPYC, Intel Xeon).", "r²SCAN relaxation in VASP (72 atoms): 257 s on 16 vCPUs (Intel Xeon).", "r²SCAN force constants in VASP, 3 runs (72 atoms): 1,014 to 2,511 s each on 16 vCPUs (AMD EPYC, Intel Xeon).", "the change in the force constants, and the supercell's stability, 4 runs: 1 to 2 s each on 4 vCPUs (AMD EPYC).", "r²SCAN force constants in VASP, 4 runs (192 atoms): 4,492 to 6,740 s each on 32 vCPUs (AMD EPYC, Intel Xeon).", "the T-matrix, and the Boltzmann equation in phono3py, 3 runs: 185 to 188 s each on 16 vCPUs (Intel Xeon).", "the scattering's phase shifts, for any resonances, 3 runs: 58 to 79 s each on 16 vCPUs (AMD EPYC, Intel Xeon).", "HSE06 relaxation in VASP (72 atoms): 1,395 s on 32 vCPUs (AMD EPYC).", "HSE06 force constants in VASP, 4 runs (72 atoms): 1,711 to 2,341 s each on 32 vCPUs (AMD EPYC, Intel Xeon).", "PBEsol relaxation in VASP (72 atoms): 509 s on 16 vCPUs (AMD EPYC).", "PBEsol force constants in VASP (72 atoms): 1,135 s on 16 vCPUs (AMD EPYC)."]}